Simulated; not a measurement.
{"formula": "Zr2InC", "space_group": "P6_3/mmc", "property": "relaxed structure and ground state", "method": {"name": "PBE", "program": "dft", "in_general": "The crystal is relaxed with density functional theory in a plane-wave PAW code, using PBE, a GGA functional, with spin. DFT starts from a learned potential's guess (PET-MAD or PET-OMat) where that lies near the starting structure, and from the starting structure too where the guess goes far. A few collinear magnetic orders are tried wherever a moment survives, and the relaxation keeps the starting symmetry unless such an order lowers it. All this is at 0 K, for perfectly ordered crystals, without zero-point energy, spin–orbit coupling, a Hubbard U or long-range dispersion forces."}, "values": {"volume_Å3_per_atom": 18.52, "density_g_per_cm3": 6.93, "formation_energy_eV_per_atom": -0.726, "band_gap_eV": 0.0, "magnetic_order": "none"}, "structure": {"cell": {"a": 3.366, "c": 15.104}, "sites": [["Zr", "4f", "1/3", "2/3", 0.5818], ["In", "2c", "1/3", "2/3", 0.25], ["C", "2a", 0, 0, 0]], "relaxed_in": "PBE", "starting_structure": "a calculated one from the Materials Project", "before_relaxation": {"space_group": "P6_3/mmc", "cell": {"a": 3.363, "c": 15.034}, "sites": [["Zr", "4f", "1/3", "2/3", 0.5823], ["In", "2c", "1/3", "2/3", 0.25], ["C", "2a", 0, 0, 0]]}}, "notes_on_the_results": {"notes": ["Relaxed Zr₂InC: space group P6_3/mmc, 8 atoms in the primitive cell, 18.52 Å³ per atom, 6.93 g/cm³", "Neighbours: Zr has 3 C at 2.30 Å, 9 Zr (3 at 3.14 and 6 at 3.37 Å) and 3 In at 3.20 Å. In has 6 Zr at 3.20 Å and 6 In at 3.37 Å [anticuboctahedron]. C has 6 Zr at 2.30 Å [CZr₆ octahedron, angles 86 to 94°].", "Formation energy: −0.726 eV per atom, from hcp Zr (space group P6_3/mmc), tetragonal In (space group I4/mmm) and graphite (space group P6_3/mmc).", "Magnetism: no moments. No lower state came from starting with parallel spins.", "Band gap (PBE): none, so it is a metal. Its electrons could fill whole bands, but these overlap the next by at least 1.74 eV. The density of states at the Fermi level, averaged over about 0.1 eV, is 0.27 per eV per atom."]}, "run_times": {"this_calculation": ["PBE single point, 5 runs (8 atoms): from 7 s (98 k-points, spin-polarised) to 12 s (900 k-points) on 4 vCPUs, summing to 45 s.", "PBE relaxation (8 atoms, 363 k-points, 6 steps): 9 s on 4 vCPUs (AMD EPYC).", "PBE single point with band energies (8 atoms, 432 k-points, bands at 148 k-points): 33 s on 4 vCPUs (Intel Xeon).", "Together these used 5.8 vCPU-minutes."]}}